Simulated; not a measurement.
{"formula": "Tl3YNp2Se6", "space_group": "C2/m", "property": "Bader charges", "method": {"name": "r²SCAN+rVV10, with Bader's analysis of the density", "program": "our DFT code", "known_error": "In our tests on over 100 crystals, our DFT code's and VASP's mean charges of an element differed by 0.01 e in the median, and by about 0.3 e at most, in perchlorates, where our DFT code's match a calculation with all the electrons."}, "notes": ["A Bader charge is not an oxidation state: in a salt it's usually smaller, and in an alloy it also counts how the atoms share the space.", "Our own script averages the atoms' charges, and gives any maximum of the density on a bond between two like atoms of a non-metal or metalloid to those atoms.", "The values leave out spin–orbit coupling.", "The remaining notes are on the crystal's structure and ground state.", "A partly filled 5f shell has several states in r²SCAN, and a calculation can end in one that is up to 0.1 eV per atom above the lowest, with another gap and another ranking of the magnetic orders.", "The ground state's moments on neptunium are the spins alone, without the orbital moments that spin–orbit coupling brings. The real moments on neptunium, and their order, may be quite different, or they may vanish.", "r²SCAN puts the filled 5f levels of neptunium too high and the empty ones too low, so the real gap may be much wider than r²SCAN's.", "With spin–orbit coupling a gap in r²SCAN+rVV10 is usually too narrow, so it needn't be nearer the real one than the gap without.", "r²SCAN+rVV10 can choose the wrong magnetic order, or give one to a crystal that really has none."], "caution": "The crystal's structure or ground state is in some doubt; see the notes after the results.", "values": {"mean_charges_e": {"Tl": 0.56, "Y": 1.94, "Np": 1.78, "Se": -1.2}, "mean_basin_volumes_Å3": {"Tl": 31.1, "Y": 15.5, "Np": 22.2, "Se": 33.6}}, "structure": {"cell": {"a": 7.323, "b": 12.678, "c": 8.025, "beta": 107.7}, "sites": [["Tl", "2a", 0, 0, 0], ["Tl", "4g", 0, 0.3317, 0], ["Y", "2d", 0, 0.5, 0.5], ["Np", "4h", 0, 0.1664, 0.5], ["Se", "4i", 0.2432, 0, 0.7101], ["Se", "8j", 0.2328, 0.3366, 0.7082]], "relaxed_in": "r²SCAN+rVV10", "starting_structure": "a calculated one from the Alexandria database"}, "ground_state": {"method": "r²SCAN+rVV10", "program": "our DFT code", "energy_above_hull_meV_per_atom": 2, "magnetic_order": "ferromagnetic", "kind_of_order_is_decided_in_this_method": false}, "notes_on_the_results": {"notes": ["The remaining notes are on the crystal's structure and ground state.", "The magnetic order is undecided, since the lowest states are too close to rank with confidence.", "The gap depends on the order: in r²SCAN+rVV10 and on the same k-points, another state, with opposed spins and no net moment, has a gap that is 0.39 eV wider."]}, "run_times": {"this_property": ["Our DFT code, r²SCAN+rVV10 single point with Bader charges (12 atoms, 128 k-points, spin-polarised): 73 s on 16 vCPUs (Intel Xeon)."]}}